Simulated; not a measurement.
{"formula": "RuC4O4", "space_group": "Ibam", "property": "relaxed structure and formation energy", "method": {"name": "r²SCAN+rVV10", "program": "dft", "known_error": "On crystals of molecules or chains in our tests, it missed measured formation enthalpies by 0.07 eV per atom and volumes by 3% on average. Its competing phases and elements may have used one too. Put on one zero, their energies agreed within 0.13 meV per atom in nine of ten, but about one magnetic run in fifty ended in another state."}, "notes": ["A learned potential took the relaxation's first steps, and DFT finished it. No distortion of lower symmetry was looked for, except any that an order of spins or orbitals brings, so the crystal may be unstable against one.", "The hull is built from a list of measured and predicted phases of these elements, in the same method. Most of those were relaxed by a learned potential and then loosely by DFT, which in a few left the potential's cell as it was.", "In our tests the cohesive energies of 22 transition metals missed by 0.4 eV per atom on average, and a compound carries its elements' errors in proportion.", "A label such as C1 counts that element's sites, in the structure's order.", "The formation energy is relative to hcp Ru, graphite and O₂ molecules.", "The gap in r²SCAN+rVV10 is typically 20 to 30% too narrow, by our tests."], "caution": "Some of these results are doubtful; see the notes after them.", "values": {"formation_energy_eV_per_atom": -0.692, "energy_above_hull_meV_per_atom": 230, "cohesive_energy_eV_per_atom": 6.13, "band_gap_eV": 2.45, "gap_is_direct": false, "least_direct_gap_eV": 2.49, "density_g_per_cm3": 2.61, "volume_Å3_per_atom": 15.04, "magnetic_order": "none", "dimensions_of_bonding": 1, "is_polar": false, "nearest_neighbours_Å": {"C–O": 1.14, "Ru–C": 1.93}, "neighbours": {"Ru": "4 C (2 at 1.93 and 2 at 1.94 Å) and 2 Ru at 2.86 Å [RuC₄ square]", "C1": "1 O at 1.14 Å and 1 Ru at 1.94 Å (O–C–Ru 180°)", "C2": "1 O at 1.14 Å and 1 Ru at 1.93 Å (O–C–Ru 180°)", "O1": "1 C at 1.14 Å", "O2": "1 C at 1.14 Å"}, "lowest_mixture_of_other_formulas": [{"formula": "CO2", "space_group": "Pa-3", "share_of_atoms": 0.667, "formation_energy_eV_per_atom": -1.384, "structure_is_from": "the Materials Project"}, {"formula": "C", "share_of_atoms": 0.222}, {"formula": "Ru", "share_of_atoms": 0.111}], "energy_above_that_mixture_meV_per_atom": 230}, "measured": ["Measured on Ru3(CO)12 (P21/c): formation enthalpy -1920 kJ/mol (298 K, high-temperature microcalorimetry).", "Measured on RuC4O4 (P21/c): volume 15.82 Å³/atom (293 K, diffraction).", "Measured on RuC4O4 (P21/c): volume 15.31 Å³/atom (100 K, diffraction).", "Measured on RuC4O4 (P21/c): volume 15.85 Å³/atom (293 K, diffraction)."], "structure": {"cell": {"a": 6.768, "b": 13.975, "c": 5.726}, "sites": [["Ru", "4c", 0, 0, 0], ["C", "8j", 0.1211, 0.1257, 0], ["C", "8j", 0.2578, 0.9403, 0], ["O", "8j", 0.0904, 0.4045, 0], ["O", "8j", 0.1923, 0.1998, 0]], "relaxed_in": "r²SCAN+rVV10", "before_relaxation": {"source": "a calculated one from the Materials Project", "space_group": "Ibam", "cell": {"a": 7.189, "b": 14.431, "c": 5.924}, "sites": [["Ru", "4c", 0, 0, 0], ["C", "8j", 0.1123, 0.1232, 0], ["C", "8j", 0.2463, 0.9438, 0], ["O", "8j", 0.1072, 0.4102, 0], ["O", "8j", 0.1794, 0.1962, 0]]}}, "notes_on_the_results": {"notes": ["In a separate calculation of its elastic constants at 0 K, a strain lowered the structure's energy, so it came out mechanically unstable. These values are for it undistorted.", "The strongest bonds, judged by their lengths, form chains, and the shortest contact between those is O–O at 2.94 Å.", "Another structure of this formula, in space group P2_1/c, is level with the crystal, and its volume is about 2% smaller.", "No moments survive from a start with parallel spins.", "The band gap is indirect, from a point near k = (0.37, 0, 0) to the zone-boundary point k = (0, 1, 0). The least direct gap lies at Γ. Here k is in the reciprocal axes of the conventional cell."]}, "run_times": {"relaxation_and_ground_state": ["r²SCAN+rVV10 single point (18 atoms, 32 k-points, spin-polarised): 13 s on 4 vCPUs (AMD EPYC).", "r²SCAN+rVV10 relaxation, 2 runs (18 atoms): 6 s (32 k-points, 8 steps) and 7 s (147 k-points, 2 steps) on 16 vCPUs (AMD EPYC).", "r²SCAN+rVV10 single point with band energies (18 atoms, 32 k-points, bands at 62 k-points): 7 s on 16 vCPUs (AMD EPYC).", "r²SCAN+rVV10 single point with band energies (18 atoms, 32 k-points, bands at 15 k-points): 10 s on 4 vCPUs (AMD EPYC).", "Together these used 6.9 vCPU-minutes."]}}